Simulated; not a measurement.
{"formula": "Cr2Th3N6", "space_group": "I4/mmm", "property": "magnetic ground state among collinear orders", "method": {"name": "r²SCAN", "program": "dft", "known_error": "On metals of V to Ni other than oxides and halides in our tests, it told rightly whether a magnet has a net moment or is an antiferromagnet in 82 of 96, made strong magnets' net moments 14% too large on average, and gave moments to 13 of 22 that have no magnetic order. Its competing phases and elements may have used any of our builds. Put on one zero, their energies agreed within 0.13 meV per atom in nine of ten, but about one magnetic run in fifty ended in another state."}, "notes": ["The moments are spins alone, and a site's is that within a sphere whose radius is about 0.4 of its atom's shortest bond.", "The values with spin–orbit coupling rest on a further run, with no atom moved and the spins started along c. All the others leave it out.", "Plain r²SCAN's moments in the antiferromagnetic metals that we tested were about right where the measured ones are large, but 1 to 2 μB too high where those are about 2 μB or less. Plain r²SCAN also gives moments, small or large, to many metals that have no magnetic order."], "caution": "Some of these results are doubtful; see the notes after them.", "structure": {"cell": {"a": 3.864, "c": 19.387}, "sites": [["Cr", "4e", 0, 0, 0.4057], ["Th", "2a", 0, 0, 0], ["Th", "4e", 0, 0, 0.1791], ["N", "4e", 0, 0, 0.2995], ["N", "8g", 0, 0.5, 0.0865]], "relaxed_in": "r²SCAN", "starting_structure": "a calculated one from the Alexandria database"}, "values": {"magnetic_order": "antiferromagnetic", "kind_of_order_is_decided_in_this_method": true, "net_moment_μB_per_formula_unit": 0.0, "site_moments_μB": {"Cr": [1.74, -1.74]}, "with_spin_orbit": {"sizes_of_spin_moments_μB": {"Cr": 1.74}}, "without_it_on_the_same_k_points": {"sizes_of_spin_moments_μB": {"Cr": 1.74}}, "list_of_orders": [{"order": "spins opposed in all of the Cr–Cr pairs at 3.82 Å, half at 3.90 Å and half at 6.44 Å", "energy_meV_per_magnetic_atom": -54}, {"order": "spins opposed in none of the Cr–Cr pairs at 3.82 Å, half at 3.90 Å and half at 6.44 Å", "energy_meV_per_magnetic_atom": -46}, {"order": "spins opposed in all of the Cr–Cr pairs at 3.82 Å, all at 3.90 Å and half at 6.44 Å", "energy_meV_per_magnetic_atom": -31}, {"order": "the ground state's order (spins opposed in none of the Cr–Cr pairs at 3.82 Å, all at 3.90 Å and half at 6.44 Å)", "energy_meV_per_magnetic_atom": -29}, {"order": "parallel spins", "energy_meV_per_magnetic_atom": 0}]}, "ground_state": {"method": "r²SCAN", "program": "dft", "energy_above_hull_meV_per_atom": 9}, "notes_on_the_results": {"notes": ["By their coarse meshes of k-points, the list's energies can be several meV off.", "Spins are parallel out to 3.66 Å, and opposed in all of the Cr–Cr pairs at 3.86 Å and in all at 5.32 Å. The spins form alternating (110) layers, 2.7 Å apart. The pairs that N bridges at over 140° are Cr–N–Cr at 3.86 Å (171°), all opposed.", "This is the lowest state found from 14 collinear starts. The list's distances and energies, per Cr, are from rougher runs with fewer k-points, on the structure relaxed from parallel spins. With the two compared states relaxed and with the full k-points, this state lies 98 meV per Cr below parallel spins. The order that is lowest in the list was relaxed too, and ended clearly higher. The list leaves out further states, from −19.2 up.", "This order ends lower than in the list, after a relaxation that strains the crystal by up to 1.1% and shifts atoms by up to 0.09 Å."]}}